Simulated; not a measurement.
{"formula": "LuBO3", "space_group": "R-3c", "property": "spin–orbit splittings at the band edges", "method": {"name": "r²SCAN with spin–orbit coupling", "program": "dft", "known_error": "In our tests on 11 semiconductors with no atom heavier than tellurium, r²SCAN's split-off energies were typically 5% under the measured ones (in Carrier and Wei, arXiv:cond-mat/0403409), while its gaps are usually too narrow, and its spin splittings have had only one test against measurement (Sakano et al., arXiv:1205.3005)."}, "notes": ["The bands, and so the gap, were made self-consistent with spin–orbit coupling, with no atom moved.", "The crystal has an inversion, which with time reversal keeps every level twofold, so no band's spins are split.", "r²SCAN puts lutetium's filled 4f level too high, so it may form the valence top here or mix into it, where a real crystal's doesn't.", "Coordinates of k are in the reciprocal axes of the conventional cell.", "The remaining notes are on the crystal's structure and ground state.", "A real form can lie above another if it is made at high pressure or temperature. DFT can also misrank two forms, as r²SCAN puts rutile above anatase, and hcp Co above bcc.", "The gap in r²SCAN is typically 20 to 30% too narrow, by our tests."], "caution": "The crystal's structure or ground state is in some doubt; see the notes after the results.", "structure": {"cell": {"a": 4.915, "c": 16.156}, "sites": [["Lu", "6b", 0, 0, 0], ["B", "6a", 0, 0, 0.25], ["O", "18e", 0.2804, 0, 0.25]], "relaxed_in": "r²SCAN", "starting_structure": "a measured one from the Crystallography Open Database"}, "values": {"r²SCAN_gap_without_the_coupling_eV": 5.75, "r²SCAN_gap_with_the_coupling_eV": 5.68, "valence_top_at": "zone-boundary point k = (0, 0.5, 1)", "conduction_bottom_at": "Γ", "valence_spin_splitting_meV": 0, "valence_spin_splitting_coefficient_α_eV_Å": 0, "conduction_spin_splitting_meV": 0, "conduction_spin_splitting_coefficient_α_eV_Å": 0}, "ground_state": {"method": "r²SCAN", "program": "dft", "energy_above_hull_meV_per_atom": 13, "magnetic_order": "none"}, "notes_on_the_results": {"notes": ["Without the coupling, neither edge is a threefold level that lies clear of the other bands, so no split-off energy is given.", "The remaining notes are on the crystal's structure and ground state.", "The crystal lies 13 meV per atom above another structure of this formula, one built by analogy with a form of ErBO₃, in space group C2/c."]}, "run_times": {"this_property": ["r²SCAN+SOC single point with band energies (10 atoms, 108 k-points, with a search for the band edges over many further k-points): 8 s on 16 vCPUs (AMD EPYC)."]}}